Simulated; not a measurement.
{"formula": "SrZnSn", "space_group": "P6_3/mmc", "property": "optical response and colour of a metal", "method": {"name": "r²SCAN", "program": "dft", "known_error": "In our tests on 21 metals, its reflectance near 633 nm missed the measured one by 4 percentage points in the median, but by 19 to 28 in copper, TiN and AuAl₂, and in an earlier test by 38 in VN."}, "notes": ["The spectrum is that of independent particles, without local fields or spin–orbit coupling. The free electrons' damping isn't calculated, but taken as 0.1 eV. The transitions between bands are smeared by 0.1 eV, and their lifetimes, which would smooth peaks and dips, are left out.", "A reflectance is a flat surface's at normal incidence, and the colour is that of its mirror reflection in daylight. They and ε are means over polarisations. The film is free-standing and has that mean ε, and the sunlight is AM1.5G. The sphere is far smaller than the wavelength, and a value for a range is a mean over photon energy. The dip is the lowest clear local minimum from 390 to 750 nm, and its place is only rough."], "caution": "Some of these results are doubtful; see the notes after them.", "structure": {"cell": {"a": 4.609, "c": 9.204}, "sites": [["Sr", "2a", 0, 0, 0], ["Zn", "2c", "1/3", "2/3", 0.25], ["Sn", "2d", "1/3", "2/3", 0.75]], "relaxed_in": "r²SCAN", "starting_structure": "a calculated one from the Open Quantum Materials Database"}, "values": {"unscreened_plasma_energy_of_free_electrons_eV": null, "polarisation_of_plasmon_and_onset": "none, as they are those of the mean ε", "lowest_plasmon_eV": null, "interband_onset_eV": null, "reflectance_percent": {"450 nm": 38, "550 nm": 54, "633 nm": 58, "650 nm": 58}, "permittivity_at_633_nm": {"ε1": 3.2, "ε2": 30}, "dip_in_reflectance": {"wavelength_nm": 440, "reflectance_percent": 36}, "interband_ε2": {"0.5 eV": 3.2, "0.75 eV": 0.15, "1 eV": 0.59, "1.25 eV": 32, "1.5 eV": 21, "2 eV": 29, "3 eV": 12, "5 eV": 6.2}, "colour_CIELAB": {"L*": 78, "a*": -1, "b*": 15, "C*": 15}, "sunlight_absorbed_by_an_opaque_piece_percent": 49, "daylight_through_a_10_nm_film_percent": 23, "width_of_hyperbolic_range_eV": 0.0, "absorption_of_a_small_sphere_in_water_um2_per_um3": {"400 to 700 nm": 17, "700 to 1350 nm": 2.7}, "mean_interband_ε2_from_800_to_2500_nm": 11}, "ground_state": {"method": "r²SCAN", "program": "dft", "energy_above_hull_meV_per_atom": 0, "magnetic_order": "none"}, "notes_on_the_results": {"notes": ["In this method it is a semimetal, whose few free carriers depend on how the Fermi level is smeared. Their plasma energy comes out about 1.2 eV (1.4 across c and 0.8 along c), which is too rough to count as a value, and the plasmon gets none either.", "Up to 8 eV, the mean ε₂ of the transitions between bands has local peaks of 32 at 1.3 eV, 31 at 1.8 eV and 15 at 3.2 eV. It is already over 1 at 0.3 eV, the lowest energy that is looked at, so no onset is given. But it falls under 1 higher up. Counting only energies below 5 eV, it stays there longest from 0.62 eV, and that stretch ends at 1.01 eV.", "At 633 nm, by axis, ε is 6.0 + 39i across c and −2.5 + 11i along c. Depending on the polarisation, it reflects 62% across c and 49% along c, a contrast of 13 points.", "Between 0.5 and 5 eV, a small sphere of it in water absorbs with its most prominent peak at 2.72 eV, where its cross-section for each volume is 24 μm² per μm³ and ε is −1.3 + 11i for the polarisation that absorbs most. By 5 eV that cross-section has risen further, to 80. The sphere's plasmon needs ε₁ near −3.5 and a small ε₂.", "From 3.18 eV to 5.76 eV, ε₁ is negative for one polarisation and positive for another, and that is the widest of several such stretches. But to count as hyperbolic it has to be larger in size than ε₂ in both, and no such range is 0.05 eV wide. Within that stretch it comes nearest at 3.71 eV, where ε is −6.0 + 12i across c and 3.5 + 7.0i along c.", "The remaining notes are on the crystal's structure and ground state.", "The crystal's relaxation began in space group P6_3mc with 6 atoms in the primitive cell, and ended within 0.03 Å of the higher symmetry of space group P6_3/mmc.", "Learned potentials relaxed some other structures of this formula and put them higher, and DFT didn't calculate them, so one may still be lower."]}, "run_times": {"this_property": ["r²SCAN single point with independent-particle optics (6 atoms, 500 k-points, 93 bands, k·p interpolation between the k-points): 69 s on 4 vCPUs (AMD EPYC)."]}}